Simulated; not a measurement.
{"formula": "Ta3SeI7", "space_group": "P6_3mc", "property": "Bader charges", "method": {"name": "r²SCAN+rVV10, with Bader's analysis of the density", "program": "our DFT code", "known_error": "In our tests on over 100 crystals, our DFT code's and VASP's mean charges of an element differed by 0.01 e in the median, and by about 0.3 e at most, in perchlorates, where our DFT code's match a calculation with all the electrons."}, "notes": ["Sites are numbered by element in the order of the structure's list, and are given only where an element's atoms differ by 0.05 e or more.", "A Bader charge is not an oxidation state: in a salt it's usually smaller, and in an alloy it also counts how the atoms share the space.", "Our own script averages the atoms' charges, and gives any maximum of the density on a bond between two like atoms of a non-metal or metalloid to those atoms.", "The values leave out spin–orbit coupling."], "caution": "The crystal's structure or ground state is in some doubt; see the notes after the results.", "values": {"mean_charges_e": {"Ta": 1.34, "Se": -0.79, "I": -0.46}, "charges_of_unlike_sites_e": {"I1": -0.52, "I2": -0.41, "I3": -0.5}, "mean_basin_volumes_Å3": {"Ta": 15.6, "Se": 28.7, "I": 37.9}}, "structure": {"cell": {"a": 7.578, "c": 13.689}, "sites": [["Ta", "6c", 0.1292, 0.8708, 0], ["Se", "2a", 0, 0, 0.1374], ["I", "2b", "1/3", "2/3", 0.8946], ["I", "6c", 0.169, 0.831, 0.3646], ["I", "6c", 0.4975, 0.5025, 0.613]], "relaxed_in": "r²SCAN+rVV10", "starting_structure": "a calculated one from the Materials Project"}, "ground_state": {"method": "r²SCAN+rVV10", "program": "our DFT code", "energy_above_hull_meV_per_atom": 0, "magnetic_order": "none"}, "notes_on_the_results": {"notes": ["The remaining notes are on the crystal's structure and ground state.", "At its size, the gap in r²SCAN+rVV10 is typically 20 to 40% too narrow, by our tests, and can be under half the real one."]}, "run_times": {"this_property": ["Our DFT code, r²SCAN+rVV10 single point with Bader charges (22 atoms, 75 k-points): 26 s on 16 vCPUs (AMD EPYC)."]}}